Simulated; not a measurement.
{"formula": "Ca3V2O8", "space_group": "R-3m", "property": "infrared spectrum", "method": {"name": "r²SCAN, from the harmonic vibrations at Γ and the Born charges", "program": "dft", "known_error": "In our tests of r²SCAN on 200 measured infrared and Raman lines of 41 crystals, half of the frequencies were within 1.6% and nine in ten within 7%, soft ones worst, but no intensity was compared with a measurement."}, "notes": ["By symmetry, the optical modes are 5A1g + 6Eg, seen in Raman spectra alone; 5A2u + 6Eu, seen in infrared spectra alone; and A1u + A2g, seen in neither.", "Only a few kinds of bond are examined in naming a mode's motion, so it may also stretch others.", "The lines are at their harmonic, transverse frequencies, and a negative one is imaginary. Stability away from Γ wasn't calculated. Intensities are areas, averaged over directions and for a mole of the formula as it's written. A relative one has the largest as 100, and is null where symmetry forbids the line. Brackets give the direction of the field that is absorbed. Only the main shares of the kinetic energy are given.", "The remaining notes are on the crystal's structure and ground state.", "In our tests on thirteen oxides of pentavalent V, the gap in r²SCAN was from 13% narrower than the measured one to 30% wider, and more often wider."], "caution": "Some of these results are doubtful; see the notes after them.", "values": {"infrared_active_lines": 11, "strongest_line_cm-1": null, "as_calculated_for_the_unstable_structure": {"strongest_line_cm-1": 802, "its_intensity_km_per_mol": 4576, "total_intensity_km_per_mol": 10247, "highest_polar_longitudinal_frequency_cm-1": 1012, "lines": [{"frequency_cm-1": -120, "symmetry": "A2g", "relative_intensity": null, "raman_active": false, "kinetic_energy": "O 100%", "motion": "turns VO₄ groups"}, {"frequency_cm-1": 12, "symmetry": "Eu (⊥ c)", "relative_intensity": 0, "raman_active": false, "kinetic_energy": "Ca 64%, O 36%"}, {"frequency_cm-1": 29, "symmetry": "A1u", "relative_intensity": null, "raman_active": false, "kinetic_energy": "O 100%", "motion": "turns VO₄ groups"}, {"frequency_cm-1": 65, "symmetry": "Eu (⊥ c)", "relative_intensity": 37, "raman_active": false, "kinetic_energy": "Ca 57%, O 39%"}, {"frequency_cm-1": 97, "symmetry": "Eg", "relative_intensity": null, "raman_active": true, "kinetic_energy": "Ca 42%, O 38%, V 20%"}, {"frequency_cm-1": 154, "symmetry": "Eg", "relative_intensity": null, "raman_active": true, "kinetic_energy": "O 87%", "motion": "turns VO₄ groups"}, {"frequency_cm-1": 177, "symmetry": "A1g", "relative_intensity": null, "raman_active": true, "kinetic_energy": "Ca 41%, V 36%, O 23%", "motion": "shifts VO₄ groups"}, {"frequency_cm-1": 189, "symmetry": "Eg", "relative_intensity": null, "raman_active": true, "kinetic_energy": "Ca 46%, O 37%, V 17%"}, {"frequency_cm-1": 213, "symmetry": "Eu (⊥ c)", "relative_intensity": 6, "raman_active": false, "kinetic_energy": "O 59%, Ca 39%", "motion": "turns VO₄ groups"}, {"frequency_cm-1": 219, "symmetry": "A2u (∥ c)", "relative_intensity": 5, "raman_active": false, "kinetic_energy": "Ca 84%"}, {"frequency_cm-1": 296, "symmetry": "A1g", "relative_intensity": null, "raman_active": true, "kinetic_energy": "Ca 58%, V 22%, O 20%"}, {"frequency_cm-1": 309, "symmetry": "A2u (∥ c)", "relative_intensity": 18, "raman_active": false, "kinetic_energy": "Ca 81%"}, {"frequency_cm-1": 326, "symmetry": "Eg", "relative_intensity": null, "raman_active": true, "kinetic_energy": "O 93%", "motion": "bends VO₄ groups"}, {"frequency_cm-1": 359, "symmetry": "Eu (⊥ c)", "relative_intensity": 0, "raman_active": false, "kinetic_energy": "O 66%, V 29%", "motion": "bends VO₄ groups"}, {"frequency_cm-1": 379, "symmetry": "A2u (∥ c)", "relative_intensity": 7, "raman_active": false, "kinetic_energy": "O 75%, V 25%", "motion": "bends VO₄ groups"}, {"frequency_cm-1": 384, "symmetry": "Eu (⊥ c)", "relative_intensity": 0, "raman_active": false, "kinetic_energy": "O 97%", "motion": "bends VO₄ groups"}, {"frequency_cm-1": 406, "symmetry": "Eg", "relative_intensity": null, "raman_active": true, "kinetic_energy": "O 79%, V 19%", "motion": "bends VO₄ groups"}, {"frequency_cm-1": 450, "symmetry": "A1g", "relative_intensity": null, "raman_active": true, "kinetic_energy": "O 90%", "motion": "bends VO₄ groups"}, {"frequency_cm-1": 796, "symmetry": "Eg", "relative_intensity": null, "raman_active": true, "kinetic_energy": "O 66%, V 34%", "motion": "stretches V–O antisymmetrically"}, {"frequency_cm-1": 802, "symmetry": "Eu (⊥ c)", "relative_intensity": 100, "raman_active": false, "kinetic_energy": "O 65%, V 34%", "motion": "stretches V–O antisymmetrically"}, {"frequency_cm-1": 860, "symmetry": "A2u (∥ c)", "relative_intensity": 29, "raman_active": false, "kinetic_energy": "O 83%, V 17%", "motion": "stretches V–O"}, {"frequency_cm-1": 883, "symmetry": "A1g", "relative_intensity": null, "raman_active": true, "kinetic_energy": "O 74%, V 26%", "motion": "stretches V–O antisymmetrically"}, {"frequency_cm-1": 907, "symmetry": "A1g", "relative_intensity": null, "raman_active": true, "kinetic_energy": "O 93%", "motion": "stretches V–O"}, {"frequency_cm-1": 931, "symmetry": "A2u (∥ c)", "relative_intensity": 22, "raman_active": false, "kinetic_energy": "O 88%", "motion": "stretches V–O"}]}}, "structure": {"cell": {"a": 5.523, "c": 18.821}, "sites": [["Ca", "3a", 0, 0, 0], ["Ca", "6c", 0, 0, 0.1962], ["V", "6c", 0, 0, 0.4038], ["O", "6c", 0, 0, 0.3145], ["O", "18h", 0.1642, 0.8358, 0.1005]], "relaxed_in": "r²SCAN", "starting_structure": "a calculated one from the Materials Project"}, "ground_state": {"method": "r²SCAN", "program": "dft", "energy_above_hull_meV_per_atom": 2, "magnetic_order": "none"}, "notes_on_the_results": {"notes": ["No line or strength counts as a value, since the structure is unstable.", "The Born charges, as means over directions and each element's atoms, are 2.80 for Ca, 3.52 for V and −1.93 for O. A line's dipole needn't follow from the mean Born charges, since their principal values run from 2.07 to 3.55 for Ca and from −3.41 to −0.99 for O.", "An imaginary frequency means that in r²SCAN the crystal would distort along that vibration. Moving the atoms along the vibration at 120i cm⁻¹ would lower the space group to R-3."]}, "run_times": {"this_property": ["r²SCAN DFPT Γ-point phonons, permittivity and Born charges with their ground state (13 atoms, 4×4×4 k-mesh, further k-points of its own for the field's response): 16 s on 16 vCPUs (AMD EPYC)."]}}